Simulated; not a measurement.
{"formula": "InS", "space_group": "Pnnm", "property": "point defect", "of": {"defect": "As on S's site"}, "method": {"name": "HSE06 supercell at one k-point, with the atoms held where r²SCAN left them after a search in PBEsol, and corrected for its size", "program": "VASP 6.6.1, with our DFT code for the band gap and the permittivities, and pydefect 0.10.1 for the correction", "known_error": "Only two deep acceptors' levels were checked, which were 0.06 and 0.13 eV deeper than measured."}, "notes": ["Charges from +3 to −1 were calculated, in a supercell of 48 atoms whose images lie 10.2 Å apart. There, at one mean-value k-point, away from Γ, VASP relaxed 14 defect structures with PBEsol, and then, with r²SCAN, the best at each charge that the defect held. A relaxation stops, often at its first step in the second functional, once it is predicted to gain under 4 meV more in the first or 8 meV in the second, and that gain is counted. One that runs out of steps may have up to 50 meV left. The size correction (after Kumagai and Oba) uses a static permittivity of 12.7 to 15.5 by axis.", "Only the nearest neighbours are listed, so longer bonds may be left out.", "The remaining notes are on the crystal's structure and ground state.", "The gap in r²SCAN is typically 20 to 30% too narrow, by our tests."], "caution": "Some of these results are doubtful; see the notes after them.", "values": {"host_band_gap_eV": 2.2, "stable_charges": null, "transition_levels": [{"charges": "+2/+1", "above_valence_band_eV": null, "below_conduction_band_eV": null}, {"charges": "+1/-1", "above_valence_band_eV": null, "below_conduction_band_eV": null}]}, "structure": {"cell": {"a": 4.703, "b": 10.658, "c": 3.964}, "sites": [["In", "4g", 0.124, 0.1194, 0], ["S", "4g", 0.0417, 0.6552, 0]], "relaxed_in": "r²SCAN", "starting_structure": "a measured one from the Crystallography Open Database"}, "ground_state": {"method": "r²SCAN", "program": "our DFT code", "energy_above_hull_meV_per_atom": 0, "magnetic_order": "none"}, "notes_on_the_results": {"notes": ["VASP then ran HSE06 on four of the defect's structures and on the perfect cell, with the atoms held. Those are the states that were stable in r²SCAN or might become so, and the hybrid hasn't tested any other charge. The valence-band top is the perfect cell's highest level, moved by r²SCAN's step from its k-point to the true top, and the gap of 2.2 eV is HSE06's by our DFT code.", "As the Fermi level rises through the gap, the defect's charge seems to go from +2 to +1, then −1. (+2/+1) isn't settled, and came out 0.15 eV above the valence-band top and 2.05 eV below the conduction-band bottom. (+1/−1) isn't settled: at a charge of 0, the search for a trapped hole found only one that is spread over many atoms, whose depth this method can't give. Whatever that state's energy, the charges +1 and −1 cross 0.79 eV above the valence-band top and 1.40 eV below the conduction-band bottom, so the acceptor level is at least that deep. The charge of +1 may not be stable at all, since the state at a charge of 0 may lie lower.", "Counting from the valence-band top, the study from r²SCAN's energies, in the same gap, has (+2/+1) at 0.20 eV; (+1/−1) unsettled at 0.75 eV. Not all of that study's levels are settled.", "At a charge of −1, it has 3 In at 2.56 to 2.60 Å, where S had 3 In at 2.53 to 2.56 Å, and lies 0.3 Å off the site. At a charge of +1, it has 1 S at 2.32 Å and 2 In at 2.64 Å, where S had 3 In at 2.53 to 2.56 Å, and lies 0.4 Å off the site, and one S atom has moved 0.8 Å towards the defect's site. At a charge of +2, with one unpaired electron and 43% of the atoms' spin on one As, it has 1 S at 2.29 Å and 2 In at 2.69 Å, where S had 3 In at 2.53 to 2.56 Å, and lies 0.8 Å off the site, and one In atom has moved 0.7 Å away from the defect's site.", "That near the valence-band top, and at so high a charge, (+2/+1) may not lie in the gap at all, given the error of the correction for the cell's size.", "Another form of this crystal is 5 meV per atom lower, so this one may be unstable to a distortion that this supercell can't hold.", "The remaining notes are on the crystal's structure and ground state.", "Its volume ends 7% larger than in the measured structure from which it began, which is beyond the usual error."]}, "run_times": {"this_property": ["Our DFT code, r²SCAN single point (8 atoms, 48 k-points): 4 s on 4 vCPUs (AMD EPYC).", "Our DFT code, HSE06 single point with band energies (8 atoms, 64 k-points, bands at 6 k-points): 62 s on 16 vCPUs (AMD EPYC).", "Our DFT code, r²SCAN single point with band energies (8 atoms, 96 k-points, bands at 4 k-points): 6 s on 4 vCPUs (AMD EPYC).", "Our DFT code, r²SCAN DFPT Γ-point phonons, permittivity and Born charges with their ground state (8 atoms, 80 k-points, further k-points of its own for the field's response): 22 s on 16 vCPUs (AMD EPYC).", "pydefect, finite-size charge corrections, 20 runs: 2 to 3 s each on 4 vCPUs, summing to 45 s.", "Its runs, timed or not, include those on the perfect crystal, and the semilocal search for the defect's structures."]}}